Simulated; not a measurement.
{"formula": "Rb2Al2V2O9", "space_group": "P-1", "property": "relaxed structure and formation energy", "method": {"name": "r²SCAN", "program": "dft", "known_error": "On oxides and halides in our tests, it missed measured formation enthalpies by 0.07 eV per atom and volumes by 1% on average. Its competing phases and elements may have used any of our builds. Put on one zero, their energies agreed within 0.13 meV per atom in nine of ten, but about one magnetic run in fifty ended in another state."}, "notes": ["The hull is built from a list of measured and predicted phases of these elements, in the same method. Most of those were relaxed by a learned potential and then loosely by DFT, which in a few left the potential's cell as it was.", "In our tests the cohesive energies of 22 transition metals missed by 0.4 eV per atom on average, and a compound carries its elements' errors in proportion.", "A label such as O1 counts that element's sites, in the structure's order.", "The formation energy is relative to bcc Rb, fcc Al, bcc V and O₂ molecules.", "Our list of phases has no other structure of this formula, so none was compared.", "In a chromate or an alkali metal's vanadate, the gap in r²SCAN can be too wide, as four were by 15 to 23% in our tests."], "values": {"formation_energy_eV_per_atom": -2.767, "energy_above_hull_meV_per_atom": 31, "cohesive_energy_eV_per_atom": 5.67, "band_gap_eV": 3.85, "gap_is_direct": false, "least_direct_gap_eV": 3.87, "density_g_per_cm3": 3.11, "volume_Å3_per_atom": 16.73, "magnetic_order": "none", "dimensions_of_bonding": 3, "is_polar": false, "nearest_neighbours_Å": {"V–O": 1.63, "Al–O": 1.7, "Rb–O": 2.88}, "neighbours": {"Rb": "9 O at 2.88 to 3.56 Å [1 more O at 3.78 Å]", "Al": "4 O (1 at 1.70 and 3 at 1.77 Å) [AlO₄ tetrahedron, angles 106 to 114°]", "V": "4 O (1 at 1.63 and 3 at 1.74 Å) [VO₄ tetrahedron]", "O1": "2 Al at 1.70 Å (180° apart) and 2 Rb at 3.31 Å", "O2": "1 V at 1.74 Å, 1 Al at 1.77 Å (V–O–Al 127°) and 1 Rb at 3.15 Å", "O3": "1 V at 1.74 Å, 1 Al at 1.77 Å (V–O–Al 133°) and 2 Rb at 3.09 and 3.56 Å", "O4": "1 V at 1.63 Å and 3 Rb (1 at 2.88, 1 at 3.03 and 1 at 3.22 Å)", "O5": "1 V at 1.74 Å, 1 Al at 1.77 Å (V–O–Al 131°) and 2 Rb at 3.13 and 3.14 Å"}, "shortest_distances_of_other_pairs_Å": {"Al–V": 3.15, "Al–Al": 3.4, "Rb–V": 3.65, "Rb–Al": 3.68}, "lowest_mixture_of_other_formulas": [{"formula": "RbVO3", "space_group": "Pbcm", "share_of_atoms": 0.667, "formation_energy_eV_per_atom": -2.543, "structure_is_from": "the Materials Project"}, {"formula": "Al2O3", "space_group": "R-3c", "share_of_atoms": 0.333, "formation_energy_eV_per_atom": -3.308, "structure_is_from": "the Materials Project"}], "energy_above_that_mixture_meV_per_atom": 31}, "structure": {"cell": {"a": 5.128, "b": 7.441, "c": 7.534, "alpha": 97.57, "beta": 107.45, "gamma": 108.87}, "sites": [["Rb", "2i", 0.2006, 0.814, 0.6641], ["Al", "2i", 0.1688, 0.2279, 0.9759], ["V", "2i", 0.3666, 0.6623, 0.2354], ["O", "1a", 0, 0, 0], ["O", "2i", 0.0496, 0.7089, 0.2173], ["O", "2i", 0.2816, 0.4102, 0.1895], ["O", "2i", 0.3942, 0.2253, 0.5476], ["O", "2i", 0.5068, 0.7588, 0.0701]], "relaxed_in": "r²SCAN", "before_relaxation": {"source": "a calculated one from the Open Quantum Materials Database", "space_group": "P-1", "cell": {"a": 4.986, "b": 7.254, "c": 7.532, "alpha": 96.58, "beta": 108.78, "gamma": 108.11}, "sites": [["Rb", "2i", 0.2172, 0.8075, 0.6671], ["Al", "2i", 0.1787, 0.2289, 0.973], ["V", "2i", 0.3726, 0.6615, 0.2431], ["O", "1a", 0, 0, 0], ["O", "2i", 0.0281, 0.6925, 0.2241], ["O", "2i", 0.3133, 0.406, 0.1956], ["O", "2i", 0.3743, 0.2174, 0.537], ["O", "2i", 0.4906, 0.7699, 0.0706]]}}, "notes_on_the_results": {"notes": ["DFT reaches this structure both by itself and after a learned potential has taken the relaxation's first steps. No distortion of lower symmetry was looked for, except any that an order of spins or orbitals brings, so the crystal may be unstable against one.", "Through its 4 O, Al shares corners with 1 Al (Al–O–Al 180°) and 3 V. Through its 4 O, V shares corners with 3 Al. That count leaves out Rb.", "No moments survive from a start with parallel spins.", "The band gap is indirect, from the zone-boundary point k = (−0.5, 0.5, 0.5) to the zone-boundary point k = (0.5, 0, 0). The least direct gap lies at the zone-boundary point k = (−0.5, 0.5, 0.5). Here k is in the reciprocal axes of the conventional cell."]}, "run_times": {"relaxation_and_ground_state": ["The learned potential PET-OMat, first guess at the structure, which DFT may not use (15 atoms): 11 s on 4 vCPUs (AMD EPYC).", "r²SCAN single point, 3 runs (15 atoms): from 9 s (45 k-points, spin-polarised) to 20 s (200 k-points) on 16 vCPUs (Intel Xeon), summing to 41 s.", "r²SCAN relaxation, 2 runs (15 atoms): 12 s (36 k-points, 6 steps) and 21 s (45 k-points, 8 steps) on 16 vCPUs (Intel Xeon).", "r²SCAN single point with band energies (15 atoms, 45 k-points, bands at 155 k-points): 11 s on 16 vCPUs (Intel Xeon).", "r²SCAN single point with band energies (15 atoms, 45 k-points, bands at 29 k-points): 19 s on 4 vCPUs (Intel Xeon).", "Together these used 25 vCPU-minutes."]}}